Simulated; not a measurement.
{"material": "amorphous Ga₀.₈Si₀.₂O₁.₁₆N₀.₂₉ on monolayer MoTe₂", "family": "amorphous insulators on monolayer channels", "design": {"channel": "MoTe2", "host": "Ga", "guest": "Si", "share": 0.2, "nitrogen": 0.2}, "what": "one periodic stack of amorphous Ga₀.₈Si₀.₂O₁.₁₆N₀.₂₉ and monolayer MoTe₂, with two interfaces", "formula": "Ga56Mo12H8N22O83Si14Te24", "method": "A stack is periodic, with one perfect trigonal prismatic sheet of 12 formula units between the two faces of a film of the insulator. The film was melted and quenched alone by the learned potential PET-MAD, with every mass set to 25 u, and four hydrogens on each face, which extra anions balance (two H₂O in an oxide). Restraints kept it within 21 Å, the anions apart, and each hydrogen on an anion near its face. That potential, with D3's dispersion, laid the sheet on the film and set the stack's height. Then r²SCAN+rVV10 relaxed its atoms for up to about eight steps at Γ, and r²SCAN at one other k-point lined up the sheet and the film's middle by the potentials at their atoms. The insulator's edges are medians over 6 cells of the glass alone, which PET-MAD quenched and r²SCAN relaxed. They are from PBE0 with 1/ε∞ of exact exchange, in one snapshot of PET-MAD's zero-point and 300 K vibrations. The sheet is cut from the 2H crystal, as r²SCAN+rVV10 relaxes that. Its edges are the free sheet's in HSE06, each moved as spin–orbit coupling moves r²SCAN's. The code is our DFT code, but for the crystal, the spin–orbit shifts and the glass's ε∞, which are VASP's.", "check_against_measurements": {"summary": "This method failed its check, against 20 barriers for holes by photoemission on MoS₂ and WS₂ of one or more layers. A change of insulator was 1.31 eV off (root mean square), where 0.5 was allowed and predicting no change gives 1.28. The values were 1.0 eV off, and the worst, one each of TiO₂ and ZnO, 2.5 eV. Three changes of channel on silica were 0.95 eV off, against 0.57. Six conduction edges by internal photoemission were from 0.4 eV too low to 1.4 eV too high. These figures are from before hydrogen was tethered to the anions in the melt. The channel's gap, which the barrier for electrons subtracts, is unchecked, as are the density, the permittivity and the bonds.", "properties": {}}, "caveats": ["The barriers rest on the dipoles of the film's faces, which the potential and the assumed amount of hydrogen set, and the standard errors leave that out. The potential feels no long-range field, and nothing keeps a film unpolarised. So a stack's barriers are for the film's middle, between faces whose own can differ by 2 eV. An insulator that is grown on a sheet may meet it quite differently, and its screening of the sheet's gap isn't included.", "A stack has a gap if r²SCAN gives it over 0.3 eV at its one k-point. The others are averaged in, and the mean is unsound if they are the majority.", "By our own rule, a cell is partly crystallised if its cations' strongest Bragg peak is over half a perfect crystal's. Glassy ones have 0.15 to 0.4 of it, and some lie between.", "The hybrid's gaps of these glasses can miss those of real films by about 2 eV either way. Silica's is 9.9 eV against a measured 8.9 (Afanas'ev and Stesmans, 2000).", "The quick quench leaves defects in some films, such as molecules of water, or silicon with under four anions."], "this_stack": {"electron_barrier_ev": -0.173, "hole_barrier_ev": 3.153, "r2scan_gap_at_one_k_point_ev": 1.118}, "mean_of_all_stacks": {"electron_barrier_ev": -0.237, "hole_barrier_ev": 3.215, "percent_with_a_gap": 93.75}, "partly_crystallised": false, "strongest_bragg_peak_of_the_cations": 0.172, "closest_pair_across_without_hydrogen": {"atoms": "Te–O", "angstrom": 3.04}, "hydrogens_on_no_anion": 0, "oxygens_with_two_or_more_hydrogens": 0, "silicons_with_under_four_anions": 0, "quench_ps": 15.6, "structure_from_learned_potential": {"lattice_angstrom": [[12.271, 0.0, 0.0], [-6.135, 10.627, 0.0], [0.0, 0.0, 26.646]], "sites_fractional": [["Mo", 0.1975, 0.6753, 0.0571], ["Te", 0.8645, 0.3427, 0.9918], ["Te", 0.865, 0.3431, 0.1256], ["Mo", 0.3649, 0.008, 0.0572], ["Te", 0.0304, 0.6743, 0.9896], ["Te", 0.0315, 0.6777, 0.1245], ["Mo", 0.1998, 0.1769, 0.057], ["Te", 0.8637, 0.8422, 0.9891], ["Te", 0.8659, 0.8431, 0.1236], ["Mo", 0.365, 0.5094, 0.0572], ["Te", 0.0342, 0.176, 0.9909], ["Te", 0.031, 0.1734, 0.1245], ["Mo", 0.5299, 0.8406, 0.0572], ["Te", 0.1972, 0.5077, 0.99], ["Te", 0.199, 0.5095, 0.125], ["Mo", 0.5311, 0.3424, 0.0576], ["Te", 0.1995, 0.0096, 0.989], ["Te", 0.1978, 0.0087, 0.1229], ["Mo", 0.6974, 0.6757, 0.0572], ["Te", 0.3655, 0.3428, 0.9896], ["Te", 0.3645, 0.3429, 0.1248], ["Mo", 0.8648, 0.0089, 0.0567], ["Te", 0.5308, 0.6753, 0.9895], ["Te", 0.5314, 0.6755, 0.1249], ["Mo", 0.6978, 0.1748, 0.0585], ["Te", 0.364, 0.8409, 0.9894], ["Te", 0.3641, 0.8413, 0.1246], ["Mo", 0.8644, 0.5099, 0.0579], ["Te", 0.5328, 0.1757, 0.9905], ["Te", 0.53, 0.175, 0.1254], ["Mo", 0.0316, 0.8429, 0.0559], ["Te", 0.6977, 0.5088, 0.9903], ["Te", 0.6971, 0.5093, 0.125], ["Mo", 0.0321, 0.3422, 0.0582], ["Te", 0.6962, 0.0079, 0.9903], ["Te", 0.6974, 0.007, 0.1247], ["Ga", 0.7771, 0.4493, 0.449], ["Ga", 0.0121, 0.4975, 0.4818], ["O", 0.3986, 0.1975, 0.6676], ["O", 0.4907, 0.4384, 0.4353], ["Ga", 0.3729, 0.8684, 0.843], ["Ga", 0.1478, 0.5214, 0.2948], ["Si", 0.2047, 0.5384, 0.7422], ["Ga", 0.5133, 0.2958, 0.4065], ["O", 0.9631, 0.7671, 0.3898], ["Ga", 0.6184, 0.5755, 0.3892], ["N", 0.0505, 0.3561, 0.6364], ["O", 0.7521, 0.9028, 0.6235], ["Ga", 0.7503, 0.3854, 0.6539], ["O", 0.793, 0.8383, 0.7821], ["Ga", 0.174, 0.2201, 0.264], ["O", 0.8327, 0.1549, 0.5755], ["O", 0.3178, 0.543, 0.2961], ["Ga", 0.3696, 0.1017, 0.6106], ["O", 0.4798, 0.3541, 0.3405], ["O", 0.9076, 0.3454, 0.8286], ["Ga", 0.5334, 0.0948, 0.3334], ["Si", 0.4803, 0.2933, 0.2846], ["Ga", 0.0597, 0.768, 0.4555], ["O", 0.0895, 0.3944, 0.7452], ["Ga", 0.2894, 0.7138, 0.4661], ["O", 0.4601, 0.8215, 0.4512], ["Ga", 0.2152, 0.1656, 0.3874], ["N", 0.9273, 0.474, 0.6724], ["N", 0.1546, 0.057, 0.2525], ["O", 0.8567, 0.1371, 0.3713], ["Ga", 0.7051, 0.1095, 0.7058], ["Ga", 0.9981, 0.9706, 0.2914], ["O", 0.0987, 0.2015, 0.4163], ["N", 0.2385, 0.094, 0.5706], ["O", 0.479, 0.7105, 0.6098], ["O", 0.9224, 0.9032, 0.6897], ["O", 0.636, 0.0619, 0.4339], ["Ga", 0.2274, 0.4574, 0.5161], ["N", 0.838, 0.4966, 0.774], ["O", 0.6047, 0.737, 0.7134], ["O", 0.5407, 0.9205, 0.6786], ["O", 0.0072, 0.1332, 0.293], ["N", 0.9285, 0.598, 0.4746], ["Ga", 0.8984, 0.1962, 0.8369], ["N", 0.3055, 0.9, 0.7083], ["N", 0.4026, 0.0239, 0.4936], ["Si", 0.4215, 0.7076, 0.8094], ["O", 0.987, 0.127, 0.8032], ["Ga", 0.6018, 0.8149, 0.6568], ["Ga", 0.2741, 0.8997, 0.5375], ["O", 0.1396, 0.6286, 0.7498], ["O", 0.2164, 0.8568, 0.8247], ["O", 0.3813, 0.3281, 0.2581], ["O", 0.75, 0.0525, 0.8089], ["O", 0.6673, 0.2784, 0.8151], ["O", 0.612, 0.3038, 0.4666], ["O", 0.3237, 0.7764, 0.5336], ["O", 0.5909, 0.5411, 0.6141], ["Si", 0.9557, 0.7904, 0.6888], ["O", 0.2252, 0.8871, 0.2147], ["O", 0.624, 0.2482, 0.3622], ["O", 0.157, 0.1199, 0.7463], ["Ga", 0.3192, 0.1837, 0.728], ["O", 0.9966, 0.5236, 0.5552], ["N", 0.1803, 0.5385, 0.4701], ["Si", 0.4946, 0.4484, 0.4956], ["N", 0.436, 0.0407, 0.8581], ["O", 0.8881, 0.1566, 0.9019], ["Ga", 0.7899, 0.0231, 0.528], ["O", 0.6865, 0.6939, 0.4366], ["Ga", 0.2686, 0.2566, 0.566], ["Ga", 0.1191, 0.7559, 0.2569], ["Si", 0.6525, 0.724, 0.7683], ["Si", 0.1341, 0.1537, 0.8032], ["N", 0.0953, 0.8237, 0.53], ["O", 0.7257, 0.6426, 0.3292], ["Ga", 0.5308, 0.9044, 0.3893], ["O", 0.0339, 0.7664, 0.7368], ["Si", 0.4478, 0.9167, 0.7246], ["Ga", 0.2264, 0.4277, 0.6438], ["O", 0.4316, 0.1365, 0.2864], ["Ga", 0.3257, 0.7014, 0.5926], ["O", 0.3985, 0.7526, 0.3524], ["Ga", 0.0377, 0.1652, 0.4814], ["O", 0.0787, 0.0045, 0.3557], ["Ga", 0.8027, 0.1906, 0.4279], ["O", 0.0997, 0.9486, 0.4477], ["Ga", 0.0265, 0.2325, 0.3501], ["O", 0.8801, 0.9241, 0.4167], ["Ga", 0.7594, 0.9926, 0.3359], ["O", 0.7167, 0.421, 0.5911], ["O", 0.1688, 0.3389, 0.2254], ["O", 0.2744, 0.5569, 0.6882], ["O", 0.1859, 0.6787, 0.6279], ["O", 0.7027, 0.2079, 0.6507], ["O", 0.8315, 0.6524, 0.692], ["O", 0.4189, 0.9709, 0.3759], ["Ga", 0.1965, 0.804, 0.7592], ["O", 0.978, 0.7823, 0.2785], ["N", 0.0344, 0.3772, 0.3287], ["O", 0.9962, 0.0901, 0.6255], ["O", 0.3285, 0.9347, 0.6046], ["Ga", 0.9802, 0.461, 0.3696], ["Ga", 0.3219, 0.9956, 0.429], ["O", 0.417, 0.5162, 0.5183], ["O", 0.8817, 0.1543, 0.4791], ["Ga", 0.3391, 0.4257, 0.778], ["N", 0.8827, 0.3757, 0.4309], ["Ga", 0.5279, 0.1408, 0.7993], ["Ga", 0.0025, 0.2222, 0.5903], ["N", 0.347, 0.384, 0.6208], ["Si", 0.4411, 0.6656, 0.3218], ["Si", 0.6979, 0.5385, 0.5767], ["Ga", 0.9672, 0.5841, 0.7294], ["Ga", 0.0444, 0.511, 0.6188], ["Ga", 0.2764, 0.0317, 0.8363], ["O", 0.6272, 0.3642, 0.2695], ["O", 0.5317, 0.176, 0.5771], ["O", 0.8217, 0.9039, 0.2997], ["O", 0.2236, 0.2767, 0.3343], ["O", 0.4773, 0.5723, 0.356], ["Ga", 0.5279, 0.9721, 0.488], ["Ga", 0.6664, 0.1385, 0.5875], ["O", 0.6644, 0.8676, 0.3863], ["Si", 0.807, 0.3522, 0.791], ["N", 0.3489, 0.1536, 0.4092], ["O", 0.5557, 0.7429, 0.2842], ["Ga", 0.2072, 0.8327, 0.651], ["O", 0.3932, 0.364, 0.7281], ["Ga", 0.7117, 0.4042, 0.33], ["Ga", 0.4793, 0.3845, 0.6638], ["Ga", 0.9611, 0.3398, 0.6992], ["O", 0.2207, 0.8652, 0.3117], ["Si", 0.0005, 0.9125, 0.4025], ["O", 0.381, 0.7337, 0.8656], ["Ga", 0.844, 0.9983, 0.7655], ["O", 0.6137, 0.0029, 0.3242], ["Ga", 0.9595, 0.6569, 0.545], ["Ga", 0.4504, 0.551, 0.5895], ["Ga", 0.7012, 0.7385, 0.2806], ["N", 0.4173, 0.8274, 0.7772], ["O", 0.8124, 0.267, 0.7406], ["O", 0.262, 0.5303, 0.5811], ["O", 0.731, 0.6967, 0.2196], ["O", 0.6318, 0.5834, 0.7738], ["O", 0.5535, 0.0666, 0.7425], ["O", 0.5616, 0.7281, 0.8127], ["Ga", 0.0821, 0.9706, 0.5449], ["O", 0.0526, 0.8174, 0.6425], ["Ga", 0.2511, 0.7811, 0.362], ["O", 0.6308, 0.4042, 0.6922], ["O", 0.2368, 0.2971, 0.8176], ["N", 0.8303, 0.0618, 0.7038], ["O", 0.6345, 0.5172, 0.52], ["O", 0.416, 0.3053, 0.5202], ["O", 0.1274, 0.6167, 0.351], ["O", 0.8801, 0.5172, 0.3297], ["O", 0.8321, 0.6652, 0.5754], ["O", 0.7098, 0.8852, 0.4885], ["Si", 0.8766, 0.9908, 0.6582], ["O", 0.379, 0.1378, 0.7827], ["N", 0.1473, 0.0615, 0.8487], ["Si", 0.733, 0.8405, 0.4355], ["O", 0.9717, 0.0211, 0.5228], ["O", 0.6913, 0.469, 0.3936], ["N", 0.2214, 0.8071, 0.4307], ["Ga", 0.8933, 0.6763, 0.3314], ["O", 0.6203, 0.0034, 0.5455], ["N", 0.12, 0.6079, 0.2438], ["Ga", 0.7244, 0.5321, 0.7405], ["Ga", 0.4875, 0.1979, 0.5121], ["Ga", 0.2723, 0.9994, 0.2662], ["N", 0.3178, 0.5624, 0.7859], ["Ga", 0.3709, 0.4218, 0.319], ["N", 0.1382, 0.2826, 0.5347], ["H", 0.1389, 0.0329, 0.2153], ["H", 0.1759, 0.6252, 0.2132], ["H", 0.8076, 0.6936, 0.2225], ["H", 0.0816, 0.3184, 0.2263], ["H", 0.0675, 0.9817, 0.8584], ["H", 0.4796, 0.078, 0.8913], ["H", 0.8833, 0.2229, 0.9194], ["H", 0.7072, 0.99, 0.8346]]}, "structure_after_r2scan": {"lattice_angstrom": [[12.271, 0.0, 0.0], [-6.135, 10.627, 0.0], [0.0, 0.0, 26.646]], "sites_fractional": [["Mo", 0.2738, 0.7125, 0.0549], ["Te", 0.9406, 0.3798, 0.9887], ["Te", 0.9403, 0.3801, 0.1229], ["Mo", 0.4398, 0.0449, 0.0553], ["Te", 0.1071, 0.7139, 0.9875], ["Te", 0.1051, 0.7132, 0.1209], ["Mo", 0.2787, 0.2153, 0.0553], ["Te", 0.9398, 0.8801, 0.9872], ["Te", 0.9409, 0.8796, 0.123], ["Mo", 0.4391, 0.5453, 0.0549], ["Te", 0.1105, 0.2132, 0.9892], ["Te", 0.1083, 0.2117, 0.1218], ["Mo", 0.6047, 0.8792, 0.0556], ["Te", 0.2729, 0.5454, 0.9872], ["Te", 0.2744, 0.5471, 0.1231], ["Mo", 0.6079, 0.3814, 0.0552], ["Te", 0.275, 0.0474, 0.9875], ["Te", 0.2753, 0.0482, 0.1223], ["Mo", 0.7742, 0.7134, 0.0554], ["Te", 0.4422, 0.381, 0.987], ["Te", 0.4426, 0.3816, 0.1233], ["Mo", 0.9391, 0.0446, 0.0552], ["Te", 0.6065, 0.7132, 0.9879], ["Te", 0.6053, 0.7124, 0.1223], ["Mo", 0.7741, 0.2116, 0.0556], ["Te", 0.4396, 0.879, 0.9875], ["Te", 0.4383, 0.8784, 0.1235], ["Mo", 0.9385, 0.5458, 0.0545], ["Te", 0.6078, 0.2129, 0.9884], ["Te", 0.607, 0.2129, 0.1226], ["Mo", 0.1074, 0.882, 0.0548], ["Te", 0.773, 0.5472, 0.9871], ["Te", 0.7744, 0.5469, 0.1229], ["Mo", 0.1083, 0.3809, 0.0558], ["Te", 0.771, 0.0433, 0.9882], ["Te", 0.773, 0.0448, 0.1232], ["Ga", 0.7602, 0.4389, 0.449], ["Ga", 0.9951, 0.4876, 0.4815], ["O", 0.3843, 0.1894, 0.6666], ["O", 0.473, 0.428, 0.436], ["Ga", 0.3568, 0.8602, 0.8442], ["Ga", 0.1279, 0.493, 0.2898], ["Si", 0.1911, 0.5336, 0.7424], ["Ga", 0.4974, 0.286, 0.4067], ["O", 0.9466, 0.7591, 0.3912], ["Ga", 0.6034, 0.5679, 0.3905], ["N", 0.0351, 0.3501, 0.6369], ["O", 0.7352, 0.8977, 0.6226], ["Ga", 0.7357, 0.3789, 0.6544], ["O", 0.7767, 0.8303, 0.7809], ["Ga", 0.156, 0.2159, 0.2656], ["O", 0.8161, 0.15, 0.5759], ["O", 0.3037, 0.5327, 0.2984], ["Ga", 0.3522, 0.0926, 0.61], ["O", 0.4615, 0.3434, 0.3413], ["O", 0.8904, 0.3393, 0.8289], ["Ga", 0.5177, 0.0869, 0.3324], ["Si", 0.4614, 0.2852, 0.2844], ["Ga", 0.0439, 0.7581, 0.4552], ["O", 0.0747, 0.3899, 0.7454], ["Ga", 0.274, 0.7057, 0.466], ["O", 0.4442, 0.8133, 0.4514], ["Ga", 0.1989, 0.1566, 0.3882], ["N", 0.9122, 0.4679, 0.6725], ["N", 0.1394, 0.0532, 0.2524], ["O", 0.8382, 0.1249, 0.3733], ["Ga", 0.6898, 0.1044, 0.706], ["Ga", 0.9838, 0.9605, 0.292], ["O", 0.0803, 0.1894, 0.4178], ["N", 0.2193, 0.0845, 0.5708], ["O", 0.4633, 0.7013, 0.6097], ["O", 0.9047, 0.8949, 0.6886], ["O", 0.619, 0.0535, 0.435], ["Ga", 0.2106, 0.4491, 0.5168], ["N", 0.8229, 0.4899, 0.7733], ["O", 0.587, 0.7283, 0.7125], ["O", 0.5191, 0.91, 0.6772], ["O", 0.9907, 0.1222, 0.2953], ["N", 0.9118, 0.5886, 0.4747], ["Ga", 0.9004, 0.2, 0.837], ["N", 0.2893, 0.8953, 0.7086], ["N", 0.3861, 0.0135, 0.494], ["Si", 0.4069, 0.7015, 0.8091], ["O", 0.9756, 0.1241, 0.798], ["Ga", 0.5853, 0.8087, 0.6565], ["Ga", 0.2582, 0.8888, 0.5376], ["O", 0.1261, 0.6244, 0.7492], ["O", 0.2025, 0.8504, 0.8253], ["O", 0.3604, 0.3198, 0.2596], ["O", 0.7446, 0.0502, 0.8154], ["O", 0.6498, 0.2732, 0.8131], ["O", 0.5957, 0.2926, 0.4668], ["O", 0.3079, 0.7664, 0.5339], ["O", 0.5744, 0.5311, 0.6136], ["Si", 0.9388, 0.7829, 0.6886], ["O", 0.2052, 0.8781, 0.2144], ["O", 0.6085, 0.2405, 0.3613], ["O", 0.1453, 0.1105, 0.7442], ["Ga", 0.3083, 0.1747, 0.728], ["O", 0.9798, 0.5138, 0.5552], ["N", 0.1644, 0.5305, 0.4706], ["Si", 0.4778, 0.4383, 0.4962], ["N", 0.4219, 0.0332, 0.859], ["O", 0.9499, 0.187, 0.8982], ["Ga", 0.773, 0.0144, 0.5296], ["O", 0.6716, 0.6855, 0.4383], ["Ga", 0.2502, 0.2476, 0.5668], ["Ga", 0.1081, 0.745, 0.2566], ["Si", 0.636, 0.7168, 0.7676], ["Si", 0.1206, 0.147, 0.8005], ["N", 0.0797, 0.8126, 0.5296], ["O", 0.7096, 0.6324, 0.3303], ["Ga", 0.5149, 0.8975, 0.3895], ["O", 0.0177, 0.7606, 0.7368], ["Si", 0.4311, 0.9091, 0.7244], ["Ga", 0.2104, 0.4193, 0.6445], ["O", 0.4146, 0.1292, 0.2862], ["Ga", 0.31, 0.6927, 0.5933], ["O", 0.3833, 0.7448, 0.3529], ["Ga", 0.019, 0.1559, 0.4825], ["O", 0.0649, 0.9954, 0.3573], ["Ga", 0.7854, 0.182, 0.4286], ["O", 0.0804, 0.9394, 0.4502], ["Ga", 0.0073, 0.2207, 0.352], ["O", 0.8633, 0.9158, 0.4177], ["Ga", 0.743, 0.982, 0.3367], ["O", 0.702, 0.4124, 0.5911], ["O", 0.1424, 0.3483, 0.2385], ["O", 0.2596, 0.55, 0.688], ["O", 0.1698, 0.6712, 0.6279], ["O", 0.6867, 0.2011, 0.6509], ["O", 0.8148, 0.6449, 0.6921], ["O", 0.4054, 0.966, 0.3762], ["Ga", 0.1808, 0.7997, 0.7599], ["O", 0.9663, 0.7784, 0.2806], ["N", 0.0143, 0.3642, 0.3306], ["O", 0.9777, 0.0851, 0.6269], ["O", 0.3108, 0.9258, 0.6046], ["Ga", 0.9656, 0.4552, 0.3691], ["Ga", 0.3085, 0.9865, 0.4288], ["O", 0.401, 0.5068, 0.5189], ["O", 0.8636, 0.1456, 0.4804], ["Ga", 0.3288, 0.4219, 0.7765], ["N", 0.8666, 0.3671, 0.4312], ["Ga", 0.5125, 0.1309, 0.8003], ["Ga", 0.9855, 0.216, 0.5911], ["N", 0.3304, 0.3756, 0.6209], ["Si", 0.4262, 0.6565, 0.3234], ["Si", 0.6819, 0.5291, 0.5765], ["Ga", 0.953, 0.579, 0.7293], ["Ga", 0.029, 0.504, 0.619], ["Ga", 0.262, 0.0247, 0.838], ["O", 0.6084, 0.36, 0.2696], ["O", 0.5147, 0.1667, 0.577], ["O", 0.8069, 0.8938, 0.3023], ["O", 0.2073, 0.2684, 0.3364], ["O", 0.4621, 0.5646, 0.3587], ["Ga", 0.512, 0.9625, 0.4889], ["Ga", 0.6497, 0.1313, 0.5878], ["O", 0.6472, 0.8583, 0.3877], ["Si", 0.7907, 0.3453, 0.791], ["N", 0.3322, 0.145, 0.4115], ["O", 0.5418, 0.7326, 0.2861], ["Ga", 0.1907, 0.825, 0.6517], ["O", 0.381, 0.3557, 0.7274], ["Ga", 0.6933, 0.3983, 0.3297], ["Ga", 0.4633, 0.375, 0.6637], ["Ga", 0.9468, 0.3359, 0.6997], ["O", 0.2098, 0.8558, 0.3107], ["Si", 0.9841, 0.9047, 0.404], ["O", 0.3662, 0.7257, 0.8653], ["Ga", 0.8264, 0.9916, 0.7675], ["O", 0.5986, 0.9946, 0.325], ["Ga", 0.9429, 0.6474, 0.545], ["Ga", 0.434, 0.5417, 0.5898], ["Ga", 0.6879, 0.7301, 0.2808], ["N", 0.4011, 0.8211, 0.7774], ["O", 0.7982, 0.26, 0.7408], ["O", 0.2452, 0.5219, 0.5814], ["O", 0.7308, 0.6971, 0.2211], ["O", 0.6135, 0.5751, 0.773], ["O", 0.5395, 0.0577, 0.7432], ["O", 0.5471, 0.7224, 0.8121], ["Ga", 0.067, 0.9609, 0.5417], ["O", 0.0356, 0.8078, 0.6424], ["Ga", 0.2327, 0.7676, 0.3615], ["O", 0.6158, 0.3965, 0.6921], ["O", 0.2229, 0.2913, 0.8139], ["N", 0.8067, 0.0478, 0.7049], ["O", 0.6186, 0.5065, 0.5199], ["O", 0.3993, 0.2959, 0.5213], ["O", 0.11, 0.606, 0.3506], ["O", 0.8619, 0.5095, 0.3315], ["O", 0.8157, 0.6565, 0.5751], ["O", 0.6934, 0.8767, 0.4898], ["Si", 0.858, 0.9832, 0.6588], ["O", 0.3641, 0.1271, 0.783], ["N", 0.1314, 0.0529, 0.8449], ["Si", 0.7162, 0.8318, 0.4366], ["O", 0.9539, 0.0117, 0.5236], ["O", 0.6722, 0.4583, 0.3947], ["N", 0.2056, 0.7984, 0.4302], ["Ga", 0.8788, 0.6696, 0.3318], ["O", 0.6038, 0.995, 0.5466], ["N", 0.1017, 0.5936, 0.2452], ["Ga", 0.7079, 0.5243, 0.7406], ["Ga", 0.4696, 0.1876, 0.5119], ["Ga", 0.2547, 0.991, 0.2652], ["N", 0.3047, 0.5566, 0.7851], ["Ga", 0.3549, 0.4135, 0.3215], ["N", 0.1203, 0.2745, 0.5356], ["H", 0.123, 0.0292, 0.2153], ["H", 0.129, 0.5923, 0.2093], ["H", 0.8123, 0.7036, 0.2245], ["H", 0.0601, 0.3102, 0.223], ["H", 0.0698, 0.014, 0.8735], ["H", 0.4663, 0.0691, 0.8923], ["H", 0.9592, 0.2592, 0.9166], ["H", 0.703, 0.9895, 0.8419]]}, "definitions": "The barrier for holes is the channel's valence edge less the insulator's, and that for electrons is the insulator's conduction edge less the channel's. By our own rule, the glass's valence edge passes over one filled level for every 20 anions, which in oxides usually puts it 0.2 to 0.7 eV under the highest, and with nitrogen can put it further. Its conduction edge passes over up to as many empty levels that are spread over fewer than ten atoms.", "run_times": ["r²SCAN and HSE06 on the channel in our DFT code, 2 runs (3 to 12 atoms): 17 to 235 s each on 16 vCPUs (AMD EPYC, Intel Xeon).", "melt, quench and vibrations of the glass with PET-MAD, 6 runs (125 atoms): 1,916 to 2,799 s each on 4 vCPUs (AMD EPYC).", "r²SCAN relaxation of the glass in our DFT code, 6 runs (125 atoms): 270 to 774 s each on 16 vCPUs (AMD EPYC, Intel Xeon).", "levels of the glass in our DFT code, once with HSE06 and twice with dielectric-dependent PBE0, 6 runs (125 atoms): 382 to 780 s each on 16 vCPUs (AMD EPYC).", "melt and quench of the film with PET-MAD, 16 runs (183 atoms): 1,636 to 3,829 s each on 4 vCPUs (AMD EPYC, Intel Xeon).", "relaxation of the sheet on the film with PET-MAD and D3, 16 runs (219 atoms): 461 to 968 s each on 4 vCPUs (AMD EPYC, Intel Xeon).", "r²SCAN+rVV10 relaxation of the stack in our DFT code, 16 runs (219 atoms): 124 to 299 s each on 16 vCPUs (AMD EPYC, Intel Xeon)."]}